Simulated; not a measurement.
{"formula": "Cu4TiSe4", "space_group": "I-42m", "property": "spin–orbit splittings at the band edges", "method": {"name": "r²SCAN with spin–orbit coupling", "program": "dft", "known_error": "In our tests on 11 semiconductors with no atom heavier than tellurium, r²SCAN's split-off energies were typically 5% under the measured ones (in Carrier and Wei, arXiv:cond-mat/0403409), while its gaps are usually too narrow, and its spin splittings have had only one test against measurement (Sakano et al., arXiv:1205.3005)."}, "notes": ["The bands, and so the gap, were made self-consistent with spin–orbit coupling, with no atom moved.", "Coordinates of k are in the reciprocal axes of the conventional cell.", "The remaining notes are on the crystal's structure and ground state.", "r²SCAN puts Cu's and Ag's filled d levels too high, so such a compound's gap is typically 0.6 to 1.1 eV too narrow, and can close."], "structure": {"cell": {"a": 5.627, "c": 11.209}, "sites": [["Cu", "4c", 0, 0.5, 0], ["Cu", "4e", 0, 0, 0.2472], ["Ti", "2a", 0, 0, 0], ["Se", "8i", 0.2506, 0.2506, 0.375]], "relaxed_in": "r²SCAN", "starting_structure": "a calculated one, made by putting other elements into a structure from the Materials Project or the Crystallography Open Database and relaxing it with the learned potential PET-OMat"}, "values": {"r²SCAN_gap_without_the_coupling_eV": 1.42, "r²SCAN_gap_with_the_coupling_eV": 1.39, "valence_top_at": "near k = (0.43, 0.43, 0)", "conduction_bottom_at": "near k = (0.19, 0.19, 1)", "valence_spin_splitting_meV": 48, "conduction_spin_splitting_meV": 3}, "measured": ["Measured on Cu4TiSe4 (cubic, sulvanite-related 2x2x2 superstructure, F-43c): band gap 1.15 eV (film, spectroscopic ellipsometry)."], "ground_state": {"method": "r²SCAN", "program": "dft", "energy_above_hull_meV_per_atom": 0, "magnetic_order": "none"}, "notes_on_the_results": {"notes": ["Without the coupling, neither edge is a threefold level that lies clear of the other bands, so no split-off energy is given.", "Spins at the valence edge: the band's two branches lie 48 meV apart. The edge lies 0.113 Å⁻¹ from the zone-boundary point k = (0.5, 0.5, 0), where time reversal makes them meet, and 50 meV higher than the band there. That is more than the splitting, so the edge has been moved by something else, and no linear coefficient describes it. Close to that point the band's branches part by 2αk, with α of 0.90 eV Å along [1 1 0] and next to nothing across it, which doesn't count as the edge's.", "Spins at the conduction edge: the band's two branches lie 3.1 meV apart. The edge is a valley away from the k-points at which time reversal makes them meet, so it has no linear coefficient."]}, "run_times": {"this_property": ["r²SCAN+SOC single point with band energies (9 atoms, 75 k-points, with a search for the band edges over many further k-points): 30 s on 16 vCPUs (AMD EPYC)."]}}